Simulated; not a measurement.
{"formula": "Zr2VMo3", "space_group": "R-3m", "property": "electric field gradients and quadrupole couplings", "method": {"name": "r²SCAN", "program": "dft", "known_error": "In our tests on 74 crystals, 83 quadrupole couplings of various elements lay typically 10% from the measured ones, and within 25% four times in five, though small ones can be far off."}, "notes": ["The gradients are for atoms at rest. Vzz is the tensor's principal value of largest size. A coupling is the size of eQVzz/h, for the isotope's tabulated quadrupole moment Q (Stone, IAEA, INDC(NDS)-0833, 2021)."], "caution": "Some of these results are doubtful; see the notes after them.", "structure": {"cell": {"a": 5.317, "c": 13.082}, "sites": [["Zr", "6c", 0, 0, 0.375], ["V", "3a", 0, 0, 0], ["Mo", "9d", 0.5, 0, 0.5]], "relaxed_in": "r²SCAN", "starting_structure": "a calculated one from the Alexandria database"}, "values": {"sites": {"Zr": {"Vzz_1e21_V_per_m2": -0.13, "asymmetry": 0.0, "isotope": "91Zr", "quadrupole_coupling_size_MHz": 0.553, "highest_NQR_line_MHz": 0.166}, "V": {"Vzz_1e21_V_per_m2": -1.71, "asymmetry": 0.0, "Vzz_axis": "along c", "isotope": "51V", "quadrupole_coupling_size_MHz": 2.15, "highest_NQR_line_MHz": 0.46}, "Mo": {"Vzz_1e21_V_per_m2": 2.73, "asymmetry": 0.02, "isotope": "95Mo", "quadrupole_coupling_size_MHz": 1.45, "highest_NQR_line_MHz": 0.435}}}, "ground_state": {"method": "r²SCAN", "program": "dft", "energy_above_hull_meV_per_atom": 0, "magnetic_order": "none"}, "notes_on_the_results": {"notes": ["By Löwdin's projections, V's d orbitals hold 3.87 electrons, and dxy + dx²−y² − (dxz + dyz)/2 − dz² is −0.12, with z along the axis of Vzz. These counts move charge from anions to cations, so they compare only between sites with like neighbours, and to about 0.03 electron. A positive imbalance makes Vzz more positive, but uneven p orbitals, which aren't counted, often outweigh it.", "At Zr and Mo, a coarser mesh of k-points may change the gradient by up to a quarter, or by 0.04 × 10²¹ V/m² where it is small."]}, "run_times": {"this_property": ["r²SCAN single point with electric field gradients (6 atoms, 16×16×16 k-mesh): 12 s on 16 vCPUs (AMD EPYC).", "r²SCAN single point with electric field gradients (6 atoms, 12×12×12 k-mesh): 25 s on 4 vCPUs (Intel Xeon).", "r²SCAN single point (6 atoms, 1,024 k-points): 17 s on 4 vCPUs (AMD EPYC).", "Together these used 6.0 vCPU-minutes."]}}